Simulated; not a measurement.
{"formula": "Zn2InTaN4", "space_group": "Pmn2_1", "property": "quasiparticle band gap", "method": {"name": "G₀W₀ from r²SCAN with the DFT code's correction for the incomplete basis and the self-energy's off-diagonal terms, without phonons or spin–orbit coupling, but for the values that name the coupling", "program": "The DFT code, with the basis correction and the off-diagonal terms from", "known_error": "In our tests on 8 compounds of Zn, G₀W₀ from r²SCAN with the basis correction and the self-energy's diagonal alone missed 4 measured band gaps by 0.3 eV on average (by 11% in the median) and by 0.6 at worst, and was too wide in 3 and too narrow in 1. It lay from 0.13 eV below to 1.20 eV above the 4 measured optical gaps, which excitons can lower, and differed from them by 18% in the median. Spin–orbit coupling was included in those tests. This record also has the off-diagonal terms, which usually narrow the gaps of Zn's oxides. With them and with spin–orbit coupling, in 3 compounds of Zn, G₀W₀ from r²SCAN missed 3 measured band gaps by 0.2 eV on average (by 9% in the median) and by 0.3 at worst, and was too wide in 2 and too narrow in 1."}, "notes": ["For the gap with spin–orbit coupling, each band edge is moved as the coupling moves it in r²SCAN.", "Excitons absorb light below this gap: by some tens of meV in a covalent semiconductor, by up to several tenths of an eV in an oxide, and by 1 to 4 eV where molecular ions or separate groups, such as NO₂⁻ or VO₄³⁻, hold them.", "Coordinates of k are in the reciprocal axes of the conventional cell."], "values": {"band_gap_eV": 3.08, "gap_type": "indirect", "valence_top_at": "zone-boundary point k = (0, 0.5, 0)", "conduction_bottom_at": "Γ", "least_direct_gap_eV": 3.28, "least_direct_gap_at": "Γ", "numerical_error_eV": 0.25, "quasiparticle_weight_at_valence_top": 0.77, "quasiparticle_weight_at_conduction_bottom": 0.81, "gap_between_the_same_states_in_r²SCAN_eV": 2.14, "gap_between_the_same_states_with_bare_exchange_eV": 9.8, "band_gap_with_spin_orbit_eV": 3.08, "least_direct_gap_with_spin_orbit_eV": 3.28}, "structure": {"cell": {"a": 6.777, "b": 5.769, "c": 5.419}, "sites": [["Zn", "4b", 0.249, 0.1678, 0], ["In", "2a", 0, 0.3282, 0.4992], ["Ta", "2a", 0, 0.6768, 0.0015], ["N", "2a", 0, 0.3522, 0.8986], ["N", "2a", 0, 0.6815, 0.3596], ["N", "4b", 0.2342, 0.8355, 0.8777]], "relaxed_in": "r²SCAN", "starting_structure": "a calculated one from the Alexandria database"}, "ground_state": {"method": "r²SCAN", "program": "dft", "energy_above_hull_meV_per_atom": 0, "band_gap_eV": 2.14, "band_gap_with_spin_orbit_eV": 2.14, "magnetic_order": "none"}, "notes_on_the_results": {"notes": ["On 32 k-points, with the screening and the empty bands cut off at 100 eV, G₀W₀'s gap is an unconverged 2.86 eV between the two states that form the edges with the basis correction, but before the bands mix. Extrapolating the mesh, from 16 and 32 points, changes that by −0.01 eV. The DFT code's own correction for the incomplete basis, taken from two further runs on that finer mesh, one without it and one with it and with the program's own choice of bands and screening cutoff, changes it by +0.28 eV. The self-energy's off-diagonal terms, which let the bands mix, are from one more run on that mesh, and change the gap by −0.06 eV. The numerical error is about ±0.25 eV, mostly from the basis. The basis's share of that error isn't measured for this crystal, but is taken as 40% of the correction, and at least 0.25 eV. That of the mixing isn't estimated, and is left out.", "Where r²SCAN mixes Zn's filled 3d levels into the valence top, the off-diagonal terms can undo part of that and raise the top, though no second code has checked by how much.", "The weights Z, the gaps between the same states and any remark on the bands' order are for the states before they mix.", "The compact d levels of Zn converge very slowly with the basis in GW, so where they form a band edge, the gap rests on the DFT code's correction for that basis, and may be off by a few tenths of an eV. Its accuracy isn't established for Zn, where the error may be larger.", "Spin–orbit coupling changes r²SCAN's gap by under 0.02 eV.", "The quasiparticle equation is linearised, but for the off-diagonal terms' effect, which is the difference between its roots with and without them. The weights Z are from the runs without the basis correction.", "The DFT code gives the quasiparticle levels and their correction for the basis, and our own scripts extrapolate them in k-points and interpolate them onto a denser mesh of k-points."]}, "run_times": {"this_property": ["G₀W₀@r²SCAN quasiparticle energies with their ground state (16 atoms, 16 k-points, 551 bands, 100 eV screening cutoff): 1.9 min on 4 vCPUs (Intel Xeon).", "G₀W₀@r²SCAN quasiparticle energies with their ground state (16 atoms, 32 k-points, 551 bands, 100 eV screening cutoff): 81 s on 16 vCPUs (Intel Xeon).", "r²SCAN single point with band energies (16 atoms, 48 k-points, bands at 7 k-points): 15 s on 4 vCPUs (Intel Xeon).", "G₀W₀@r²SCAN quasiparticle energies without the basis correction, with their ground state (16 atoms, 32 k-points, 551 bands, 100 eV screening cutoff): 2.5 min on 4 vCPUs (Intel Xeon).", "G₀W₀@r²SCAN quasiparticle energies with the basis correction, with their ground state (16 atoms, 32 k-points, 376 bands, 100 eV screening cutoff): 2.6 min on 4 vCPUs (Intel Xeon).", "G₀W₀@r²SCAN quasiparticle energies with the basis correction and off-diagonal terms, with their ground state (16 atoms, 32 k-points, 376 bands, 100 eV screening cutoff): 3.9 min on 4 vCPUs (Intel Xeon).", "r²SCAN+SOC single point with band energies (16 atoms, 48 k-points, with a search for the band edges over many further k-points): 27 s on 16 vCPUs (Intel Xeon).", "Together these used 74 vCPU-minutes."]}}